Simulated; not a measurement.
{"formula": "BaPd2Bi", "space_group": "Pmmn", "property": "electric field gradients and quadrupole couplings", "method": {"name": "r²SCAN+rVV10", "program": "our DFT code", "known_error": "In our tests on 74 crystals, 83 quadrupole couplings of various elements lay typically 10% from the measured ones, and within 25% four times in five, though small ones can be far off."}, "notes": ["The gradients are for atoms at rest. Vzz is the tensor's principal value of largest size. A coupling is the size of eQVzz/h, for the isotope's tabulated quadrupole moment Q (Stone, IAEA, INDC(NDS)-0833, 2021, and for Bi arXiv:2503.19488). The gradients are calculated with harder PAW data than usual, which can change the gradients at elements other than Bi by about a tenth.", "Spin–orbit coupling is left out, which can move the gradients at and beside Bi. In our tests it moved some heavy elements' by next to nothing, and Bi's in Bi₂Se₃ by over half.", "The gradient at Pd is what is left of large parts that cancel. In our repeats of gradients over 0.3 × 10²¹ V/m² that passed our other checks, our DFT code's and VASP's sizes differed by over a quarter at 3 of 36 sites of Pd and 12 of 55 of Pt."], "caution": "Some of these results are doubtful; see the notes after them.", "structure": {"origin_choice": 2, "cell": {"a": 4.846, "b": 7.288, "c": 5.949}, "sites": [["Ba", "2a", 0.25, 0.25, 0.1419], ["Pd", "4e", 0.25, 0.0561, 0.605], ["Bi", "2b", 0.25, 0.75, 0.3257]], "relaxed_in": "r²SCAN+rVV10", "starting_structure": "a calculated one from the Alexandria database"}, "values": {"sites": {"Ba": {"Vzz_1e21_V_per_m2": -8.91, "asymmetry": 0.57, "isotope": "137Ba", "quadrupole_coupling_size_MHz": 50.9, "highest_NQR_line_MHz": 26.8}, "Pd": {"Vzz_1e21_V_per_m2": 11.9, "asymmetry": 0.17, "isotope": "105Pd", "quadrupole_coupling_size_MHz": 190, "highest_NQR_line_MHz": 56.6}, "Bi": {"Vzz_1e21_V_per_m2": -22.1, "asymmetry": 0.31, "Vzz_axis": "along c", "isotope": "209Bi", "quadrupole_coupling_size_MHz": 225, "highest_NQR_line_MHz": 37.2}}}, "ground_state": {"method": "r²SCAN+rVV10", "program": "our DFT code", "energy_above_hull_meV_per_atom": 19, "magnetic_order": "none"}, "notes_on_the_results": {"notes": ["By Löwdin's projections, Bi's p orbital along the axis of Vzz holds 1.27 electrons, and the two across it 1.14 each on average. These counts move charge from anions to cations, so they compare only between sites with like neighbours, and to about 0.03 electron. In our tests an imbalance of under 0.2 electron followed the gradient poorly.", "At Ba and Pd, a coarser mesh of k-points may change the gradient by up to a quarter, or by 0.04 × 10²¹ V/m² where it is small."]}, "run_times": {"this_property": ["Our DFT code, r²SCAN+rVV10 single point with electric field gradients, 2 runs (8 atoms, 800 eV cutoff): 41 s (924 k-points) and 70 s (1,920 k-points) on 16 vCPUs (AMD EPYC).", "Our DFT code, r²SCAN+rVV10 single point (8 atoms, 420 k-points): 38 s on 4 vCPUs (AMD EPYC).", "Together these used 32 vCPU-minutes."]}}